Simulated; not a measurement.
{"material": "amorphous Si₀.₆Ge₀.₄O₁.₄₅N₀.₃₆ on GaN", "family": "amorphous insulators on GaN and silicon carbide", "design": {"channel": "GaN", "host": "Si", "guest": "Ge", "share": 0.4, "nitrogen": 0.2}, "what": "one cell of amorphous Si₀.₆Ge₀.₄O₁.₄₅N₀.₃₆", "formula": "Ge17N16O60Si25", "method": "Quenched from the melt with the learned potential PET-MAD, which also gave the vibrations, and relaxed with its cell in r²SCAN (our DFT code). The gap with vibrations is from one snapshot, so its difference from the gap at rest is noisy. A gap is at Γ. It passes over one filled level for every 20 anions, and up to as many empty ones that are spread over fewer than ten atoms. The optical permittivity is from r²SCAN in VASP.", "check_against_measurements": {"summary": "Barriers for holes were compared with 18 photoemission values from three groups, mostly of simple oxides on GaN. A change of insulator within one group's values was 0.63 eV off, against 1.03 eV for predicting no change, but among the metal oxides alone it was hardly better than predicting no change. Barriers for electrons failed the same check (1.6 eV off, no better than no change), and oxynitrides, the interface's own dipole and the other properties are unchecked.", "properties": {"barrier for holes": {"bar": "missed, with an error in a change of 0.63 eV, where 0.5 was allowed and predicting no change gives 1.03", "least_change_taken_as_resolved": "0.65 eV"}}, "failed": {"barrier for electrons": "an error in a change of 1.63 eV, against a bar of 0.50 and 1.60 for predicting no change"}}, "known_limit": "Against 12 measured cases on GaN and SiC, ten of this method's conduction edges were within about 0.8 eV, as often high as low. MgO's was about 3 eV too low, and that of an oxide of Al and Ti 1.5 eV too high. So a change in the barrier for electrons between insulators was no better than predicting none.", "caveats": ["By our own rule, a cell is partly crystallised if its cations' strongest Bragg peak is over half a perfect crystal's. Glassy ones have 0.15 to 0.4 of it, and some lie between.", "The hybrid's gaps of these glasses can miss those of real films by about 2 eV either way. Silica's is 9.9 eV against a measured 8.9 (Afanas'ev and Stesmans, 2000), and MgO's barriers on GaN are 2.3 eV for holes and 0.1 for electrons, against a measured 1.2 and 2.8 (Supardan and colleagues, 2019)."], "quench_ps": 13.8, "partly_crystallised": false, "density_g_cm3": 3.077, "optical_permittivity_zz": 2.717, "gap_ev": {"r2scan": 3.683, "hse06": 4.688, "dielectric_dependent_pbe0": 6.539, "dielectric_dependent_pbe0_with_vibrations": 6.139}, "cations": {"Ge": {"anions_around": 4.0, "median_bond_angstrom": 1.775}, "Si": {"anions_around": 4.0, "median_bond_angstrom": 1.622}}, "largest_force_left_ev_angstrom": 0.039, "structure_from_learned_potential": {"lattice_angstrom": [[11.865, 0.0, 0.0], [0.0, 11.865, 0.0], [0.0, 0.0, 11.865]], "sites_fractional": [["O", 0.2718, 0.8775, 0.2375], ["Ge", 0.3629, 0.716, 0.5014], ["O", 0.4611, 0.1181, 0.191], ["O", 0.3389, 0.1444, 0.0017], ["Ge", 0.713, 0.9652, 0.4895], ["O", 0.1669, 0.3806, 0.3661], ["Ge", 0.6081, 0.2022, 0.9354], ["O", 0.9992, 0.8718, 0.0174], ["O", 0.2878, 0.3637, 0.9856], ["Ge", 0.0753, 0.7524, 0.0574], ["O", 0.5474, 0.5031, 0.7826], ["O", 0.0303, 0.6262, 0.9958], ["N", 0.0583, 0.4076, 0.8855], ["O", 0.7154, 0.7486, 0.2583], ["O", 0.5965, 0.3872, 0.372], ["O", 0.3695, 0.8008, 0.8548], ["N", 0.2677, 0.2357, 0.8027], ["O", 0.0262, 0.2279, 0.2628], ["Si", 0.1428, 0.0734, 0.5123], ["Si", 0.9891, 0.5405, 0.899], ["O", 0.2123, 0.4422, 0.6917], ["O", 0.689, 0.329, 0.922], ["O", 0.7106, 0.5746, 0.392], ["O", 0.4056, 0.7249, 0.1532], ["O", 0.3381, 0.5937, 0.5832], ["Ge", 0.6779, 0.9841, 0.9376], ["Si", 0.665, 0.4638, 0.4573], ["O", 0.9668, 0.0781, 0.1], ["Ge", 0.4791, 0.0979, 0.4762], ["Ge", 0.319, 0.1148, 0.717], ["O", 0.145, 0.1984, 0.4611], ["Si", 0.9878, 0.6796, 0.3012], ["N", 0.4217, 0.0333, 0.8059], ["Ge", 0.5237, 0.8622, 0.3636], ["Si", 0.075, 0.2814, 0.3811], ["O", 0.6922, 0.5331, 0.1754], ["N", 0.5856, 0.8708, 0.9329], ["Si", 0.7475, 0.6161, 0.268], ["O", 0.1416, 0.6519, 0.6361], ["Si", 0.0064, 0.206, 0.1288], ["N", 0.5987, 0.9312, 0.2345], ["N", 0.4367, 0.1377, 0.6199], ["O", 0.2665, 0.6171, 0.8154], ["Si", 0.9315, 0.3453, 0.9387], ["O", 0.8963, 0.2444, 0.8534], ["Si", 0.3459, 0.2547, 0.9226], ["O", 0.5967, 0.9122, 0.6985], ["Si", 0.2544, 0.7386, 0.8834], ["N", 0.6339, 0.0939, 0.042], ["Si", 0.2826, 0.9106, 0.3732], ["Si", 0.4075, 0.642, 0.2613], ["O", 0.0626, 0.2476, 0.7041], ["O", 0.7535, 0.532, 0.7216], ["O", 0.936, 0.4495, 0.6302], ["N", 0.2247, 0.7579, 0.0279], ["Si", 0.8781, 0.5641, 0.6771], ["Si", 0.736, 0.8842, 0.2493], ["O", 0.9211, 0.2937, 0.0657], ["O", 0.0685, 0.583, 0.3521], ["O", 0.1384, 0.7935, 0.8329], ["O", 0.9652, 0.3246, 0.4472], ["O", 0.0123, 0.0426, 0.5353], ["Si", 0.9051, 0.9636, 0.0529], ["Si", 0.5864, 0.0679, 0.1804], ["O", 0.8259, 0.983, 0.942], ["N", 0.8261, 0.9161, 0.5779], ["O", 0.6519, 0.1568, 0.2662], ["Si", 0.2181, 0.3388, 0.1013], ["O", 0.1668, 0.4567, 0.1494], ["O", 0.0542, 0.7454, 0.2025], ["Ge", 0.9049, 0.7887, 0.535], ["Si", 0.5715, 0.4756, 0.1459], ["Si", 0.8844, 0.3488, 0.5522], ["N", 0.621, 0.8404, 0.4824], ["N", 0.4541, 0.7199, 0.3726], ["O", 0.545, 0.503, 0.0148], ["O", 0.6477, 0.102, 0.8199], ["O", 0.7849, 0.9525, 0.357], ["O", 0.2893, 0.591, 0.3078], ["Ge", 0.5475, 0.0548, 0.6987], ["Si", 0.6247, 0.5604, 0.6852], ["O", 0.4549, 0.217, 0.3906], ["Ge", 0.1524, 0.3389, 0.7801], ["Si", 0.9392, 0.197, 0.7328], ["O", 0.2517, 0.7997, 0.4507], ["N", 0.962, 0.6206, 0.781], ["O", 0.3784, 0.9271, 0.0482], ["O", 0.5573, 0.3396, 0.1631], ["O", 0.3002, 0.275, 0.1905], ["N", 0.0086, 0.8415, 0.6399], ["N", 0.4149, 0.9676, 0.403], ["O", 0.8818, 0.6115, 0.2495], ["O", 0.862, 0.6542, 0.5758], ["O", 0.7669, 0.3894, 0.5033], ["O", 0.4807, 0.5352, 0.2262], ["Ge", 0.0575, 0.7316, 0.7275], ["Ge", 0.5664, 0.4164, 0.899], ["Ge", 0.3169, 0.1252, 0.1507], ["Si", 0.9472, 0.9733, 0.6334], ["N", 0.484, 0.2849, 0.8977], ["O", 0.9497, 0.7705, 0.396], ["O", 0.2122, 0.0572, 0.6288], ["O", 0.8602, 0.2385, 0.6294], ["N", 0.6243, 0.081, 0.5367], ["O", 0.1868, 0.9997, 0.4058], ["O", 0.1254, 0.2406, 0.0691], ["Ge", 0.4435, 0.918, 0.9081], ["Ge", 0.5565, 0.2684, 0.2957], ["O", 0.4299, 0.8003, 0.6023], ["O", 0.8207, 0.9119, 0.1472], ["Ge", 0.174, 0.5034, 0.2905], ["Si", 0.5656, 0.8092, 0.6148], ["Si", 0.2436, 0.5742, 0.6836], ["Si", 0.3194, 0.8254, 0.1179], ["O", 0.8743, 0.4719, 0.9385], ["O", 0.9358, 0.0596, 0.7382], ["O", 0.612, 0.6948, 0.6729], ["O", 0.592, 0.5044, 0.565]]}, "structure_after_r2scan": {"lattice_angstrom": [[12.478, -0.12, 0.043], [-0.12, 11.499, -0.115], [0.043, -0.115, 11.743]], "sites_fractional": [["O", 0.2476, 0.8514, 0.2753], ["Ge", 0.3728, 0.7233, 0.5227], ["O", 0.4732, 0.109, 0.1844], ["O", 0.361, 0.119, 0.9754], ["Ge", 0.7188, 0.9694, 0.4812], ["O", 0.1004, 0.4178, 0.3861], ["Ge", 0.6064, 0.2091, 0.9371], ["O", 0.9755, 0.8809, 0.9885], ["O", 0.2928, 0.331, 0.0107], ["Ge", 0.0524, 0.7738, 0.05], ["O", 0.5569, 0.5134, 0.7814], ["O", 0.0262, 0.6331, 0.9971], ["N", 0.0657, 0.4108, 0.8925], ["O", 0.733, 0.7403, 0.2601], ["O", 0.6091, 0.392, 0.3692], ["O", 0.3442, 0.8216, 0.878], ["N", 0.2775, 0.2414, 0.8021], ["O", 0.0244, 0.2227, 0.2631], ["Si", 0.1483, 0.0912, 0.5122], ["Si", 0.9927, 0.5438, 0.8964], ["O", 0.2115, 0.443, 0.697], ["O", 0.6838, 0.3393, 0.9224], ["O", 0.7416, 0.5621, 0.3946], ["O", 0.3671, 0.7093, 0.1621], ["O", 0.3398, 0.6004, 0.6033], ["Ge", 0.6653, 0.9838, 0.9199], ["Si", 0.6794, 0.4595, 0.4617], ["O", 0.9352, 0.08, 0.0953], ["Ge", 0.4827, 0.1096, 0.4665], ["Ge", 0.3342, 0.1331, 0.6986], ["O", 0.1408, 0.2179, 0.457], ["Si", 0.9886, 0.687, 0.2796], ["N", 0.4282, 0.029, 0.7648], ["Ge", 0.5236, 0.8627, 0.365], ["Si", 0.0521, 0.2855, 0.3862], ["O", 0.6983, 0.5257, 0.1759], ["N", 0.5678, 0.8696, 0.9232], ["Si", 0.765, 0.605, 0.2668], ["O", 0.1466, 0.6552, 0.6399], ["Si", 0.9968, 0.2005, 0.1294], ["N", 0.6003, 0.9217, 0.233], ["N", 0.4496, 0.1693, 0.6077], ["O", 0.2541, 0.6257, 0.8292], ["Si", 0.9454, 0.3473, 0.9476], ["O", 0.9103, 0.2349, 0.871], ["Si", 0.356, 0.2489, 0.9199], ["O", 0.6181, 0.9281, 0.6906], ["Si", 0.2351, 0.7512, 0.897], ["N", 0.6343, 0.0921, 0.0355], ["Si", 0.2869, 0.9127, 0.3963], ["Si", 0.3995, 0.6333, 0.2721], ["O", 0.0656, 0.2443, 0.7137], ["O", 0.759, 0.5305, 0.7295], ["O", 0.9292, 0.4458, 0.6257], ["N", 0.1982, 0.774, 0.0404], ["Si", 0.8772, 0.5631, 0.6795], ["Si", 0.733, 0.8789, 0.2416], ["O", 0.9319, 0.309, 0.0793], ["O", 0.1027, 0.623, 0.2718], ["O", 0.1298, 0.8034, 0.8357], ["O", 0.9398, 0.2906, 0.4526], ["O", 0.0265, 0.0497, 0.5381], ["Si", 0.8805, 0.9642, 0.0346], ["Si", 0.594, 0.0616, 0.1749], ["O", 0.8053, 0.9787, 0.9221], ["N", 0.8359, 0.9241, 0.5614], ["O", 0.6529, 0.1589, 0.2606], ["Si", 0.2133, 0.2856, 0.1106], ["O", 0.1799, 0.4038, 0.1742], ["O", 0.0025, 0.7897, 0.1882], ["Ge", 0.9038, 0.7845, 0.5299], ["Si", 0.576, 0.486, 0.1466], ["Si", 0.8731, 0.3343, 0.5614], ["N", 0.6258, 0.8404, 0.4756], ["N", 0.442, 0.7228, 0.3813], ["O", 0.5497, 0.5188, 0.0163], ["O", 0.639, 0.1108, 0.8149], ["O", 0.7826, 0.9592, 0.344], ["O", 0.3024, 0.551, 0.3228], ["Ge", 0.5561, 0.0703, 0.678], ["Si", 0.6404, 0.5668, 0.6886], ["O", 0.4592, 0.2252, 0.3742], ["Ge", 0.1569, 0.3376, 0.7879], ["Si", 0.9478, 0.1916, 0.7455], ["O", 0.2671, 0.8171, 0.4963], ["N", 0.9656, 0.6214, 0.7773], ["O", 0.3447, 0.9352, 0.1034], ["O", 0.5512, 0.3458, 0.1586], ["O", 0.2727, 0.1879, 0.1873], ["N", 0.0032, 0.8386, 0.6338], ["N", 0.4192, 0.9708, 0.402], ["O", 0.8928, 0.5962, 0.2432], ["O", 0.854, 0.6531, 0.579], ["O", 0.7571, 0.3682, 0.5189], ["O", 0.4961, 0.5541, 0.2302], ["Ge", 0.0578, 0.7356, 0.7245], ["Ge", 0.5683, 0.4269, 0.8993], ["Ge", 0.3528, 0.0848, 0.1189], ["Si", 0.9532, 0.9751, 0.6261], ["N", 0.4862, 0.2912, 0.9011], ["O", 0.9608, 0.7515, 0.3985], ["O", 0.2219, 0.0804, 0.6237], ["O", 0.8618, 0.23, 0.6512], ["N", 0.6232, 0.0865, 0.5245], ["O", 0.2019, 0.0138, 0.4124], ["O", 0.1113, 0.2107, 0.06], ["Ge", 0.45, 0.9167, 0.8628], ["Ge", 0.5648, 0.2741, 0.2891], ["O", 0.4563, 0.7987, 0.6191], ["O", 0.7974, 0.908, 0.126], ["Ge", 0.1741, 0.4986, 0.2905], ["Si", 0.5858, 0.8138, 0.6145], ["Si", 0.2408, 0.5798, 0.694], ["Si", 0.2861, 0.8166, 0.1474], ["O", 0.884, 0.4701, 0.9335], ["O", 0.9459, 0.0508, 0.7426], ["O", 0.6377, 0.7061, 0.6791], ["O", 0.6085, 0.5145, 0.5641]]}, "run_times": ["r²SCAN and HSE06 on the channel's crystal in our DFT code (4 atoms): 11 s on 16 vCPUs (Intel Xeon).", "melt, quench and vibrations of the glass with PET-MAD, 6 runs (118 atoms): 2,638 to 5,033 s each on 4 vCPUs (AMD EPYC).", "r²SCAN relaxation of the glass in our DFT code, 6 runs (118 atoms): 192 to 680 s each on 16 vCPUs (AMD EPYC, Intel Xeon).", "levels of the glass in our DFT code, once with HSE06 and twice with dielectric-dependent PBE0, 6 runs (118 atoms): 280 to 522 s each on 16 vCPUs (AMD EPYC, Intel Xeon).", "melt and quench of the insulator on the channel with PET-MAD, 10 runs (303 atoms): 642 to 4,480 s each on 16 vCPUs (AMD EPYC, Intel Xeon).", "r²SCAN relaxation of the stack in our DFT code, 10 runs (393 atoms): 382 to 1,134 s each on 16 vCPUs (AMD EPYC, Intel Xeon)."]}